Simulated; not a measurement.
{"formula": "TiTa(PO4)3", "space_group": "R3c", "property": "lattice thermal conductivity", "of": {"temperature_K": 300}, "method": {"name": "the phonons' Boltzmann equation with three-phonon, four-phonon and isotope scattering, and wave-like tunnelling between branches, on forces from r²SCAN", "program": "The DFT code, and phono3py 4.13, with our own scripts for the force constants, the four-phonon rates and the isotopes' scattering", "known_error": "In our test of r²SCAN near 300 K on 44 crystals that are bonded in three dimensions, it lay typically 13% above single crystals' measured values and 50% above polycrystals', and one in ten was off by a factor of 2. Our first tests had four-phonon rates from the quartic constants alone. With this record's method, on r²SCAN's or r²SCAN+rVV10's forces from the DFT code, 68 crystals' conductivities near 300 K lay a median of 12% above their measured values, and missed them by a factor of 1.3 on average. Most of those have no molecular ion."}, "notes": ["The crystal is taken as perfectly ordered, and any mixing of its elements on one kind of site, as in a solid solution, would usually lower the conductivity, and greatly if their masses differ widely.", "The conductivity is a mean over directions, for the perfect lattice as it is at 0 K, whether or not that survives to this temperature.", "The force constants were fitted to the forces in 48 randomly displaced supercells, with Born charges found by perturbation theory with r²SCAN.", "The strongest bonds set the cubic forces' share, which says little of a loosely held atom.", "The carriers' medians are weighted by the heat that each mode carries, and that of the free path needn't be the product of the other two. These medians follow whichever modes still carry the heat, so more scattering can raise them.", "Branches are counted from the lowest at each wavevector.", "The phonons' mesh has 225 wavevectors, and a listed mode's share of the heat is that of all its equivalent wavevectors together. The modes nearest Γ also stand for the longer waves that the mesh misses, so their shares, and those of the lowest frequencies, depend on the mesh. The four-phonon rates are sampled at random, so the lifetime and share of a mode that is scattered mostly that way can be far off.", "Tunnelling between branches is in the conductivity, and is left out of the shares of the heat and of the medians.", "An element's sites are numbered in the order in which the structure lists them.", "Wavevectors q are in the reciprocal axes of the conventional cell.", "The values leave out spin–orbit coupling.", "The remaining notes are on the crystal's structure and ground state.", "In a wide-gap oxide of Ti, V, Nb, Ta, Mo or W, the gap in r²SCAN is typically 0 to 15% below the measured edge of absorption, by our tests."], "structure": {"cell": {"a": 8.615, "c": 22.071}, "sites": [["Ti", "6a", 0, 0, 0.002], ["Ta", "6a", 0, 0, 0.2195], ["P", "18b", 0.0071, 0.2853, 0.1095], ["O", "18b", 0.0341, 0.1984, 0.054], ["O", "18b", 0.0286, 0.2011, 0.7679], ["O", "18b", 0.1656, 0.4698, 0.8327], ["O", "18b", 0.1692, 0.4693, 0.1195]], "relaxed_in": "r²SCAN", "starting_structure": "a calculated one from the Materials Project"}, "values": {"conductivity_W_per_m_K": 1.5, "conductivity_by_axis_W_per_m_K": {"a": 1.6, "b": 1.6, "c": 1.3}, "isotopically_pure_conductivity_W_per_m_K": 1.5, "conductivity_in_100_nm_grains_W_per_m_K": 1.5, "conductivity_by_axis_within_one_100_nm_grain_W_per_m_K": {"a": 1.5, "b": 1.5, "c": 1.3}, "frequency_below_which_heat_is_carried_in_100_nm_grains_cm-1": {"50%": 88, "90%": 316}, "percent_of_heat_by_the_lowest_three_branches_in_100_nm_grains": 34, "lattice_thermal_diffusivity_mm2_per_s": 0.79, "isochoric_heat_capacity_MJ_per_m3_K": 1.91, "heat_carriers": {"median_free_path_nm": null, "median_speed_km_per_s": 2.4, "median_lifetime_ps": null, "percent_of_heat_capacity_that_carries_half_the_heat": null}, "frequency_below_which_heat_is_carried_cm-1": {"50%": 79, "90%": 303}, "percent_of_heat_by_frequency_cm-1": {"0 to 50": 31, "50 to 100": 25, "100 to 150": 16, "150 to 200": 9, "200 to 250": 6, "250 to 300": 4, "300 to 350": 2, "350 to 400": 2, "400 to 450": 3, "over 450": 3}, "percent_of_heat_by_branch": {"1": 17, "2": 15, "3": 5, "4": 3, "5": 4, "6": 8, "7 to 102": 48}, "modes_that_carry_the_most_heat": [{"branch": 2, "at": "q = (1/5, 0, 0)", "equivalent_wavevectors": 6, "frequency_cm-1": 36, "speed_km_per_s": 3.9, "lifetime_ps": null, "percent_of_heat": null}, {"branch": 1, "at": "q = (0, 1/5, 1/3)", "equivalent_wavevectors": 6, "frequency_cm-1": 32, "speed_km_per_s": 4.0, "lifetime_ps": null, "percent_of_heat": null}, {"branch": 2, "at": "q = (0, 1/5, 1/3)", "equivalent_wavevectors": 6, "frequency_cm-1": 37, "speed_km_per_s": 3.2, "lifetime_ps": null, "percent_of_heat": null}, {"branch": 1, "at": "q = (1/5, 0, 0)", "equivalent_wavevectors": 6, "frequency_cm-1": 34, "speed_km_per_s": 3.5, "lifetime_ps": null, "percent_of_heat": null}, {"branch": 1, "at": "q = (1/5, 0, 1/3)", "equivalent_wavevectors": 6, "frequency_cm-1": 35, "speed_km_per_s": 3.8, "lifetime_ps": null, "percent_of_heat": null}, {"branch": 6, "at": "q = (1/5, 0, 0)", "equivalent_wavevectors": 6, "frequency_cm-1": 69, "speed_km_per_s": 6.3, "lifetime_ps": null, "percent_of_heat": null}, {"branch": 1, "at": "q = (0, 0, 1/3)", "equivalent_wavevectors": 2, "frequency_cm-1": 20, "speed_km_per_s": 3.9, "lifetime_ps": null, "percent_of_heat": null}, {"branch": 2, "at": "q = (0, 0, 1/3)", "equivalent_wavevectors": 2, "frequency_cm-1": 20, "speed_km_per_s": 3.9, "lifetime_ps": null, "percent_of_heat": null}], "heat_capacity_weighted_anharmonic_linewidth_percent_of_frequency": 3.8, "cubic_forces_at_classical_thermal_displacements_percent_of_harmonic": 13, "four_phonon_percent_of_heat_carrying_phonons_scattering": 17, "tunnelling_percent_of_conductivity": 45}, "ground_state": {"method": "r²SCAN", "program": "dft", "energy_above_hull_meV_per_atom": 0, "magnetic_order": "none"}, "notes_on_the_results": {"notes": ["The isotopes' scattering is by Tamura's formula, with each atom's density of modes from our own sum over 9,803 wavevectors, in place of phono3py's widths.", "The four-phonon rates are our own sum of the golden rule. Beside the quartic constants, their amplitude has the cubic ones in second order, which cancel much of the quartic term where stiff bonds swing.", "Resonances, which the three-phonon rates already count, are subtracted from the four-phonon ones, and a rate that then falls below zero is set to zero.", "The conductivity along c may not be converged, since the mesh of phonons has no more wavevectors along c than the coarser one that checks it.", "In a piezoelectric crystal single modes' lifetimes are sensitive to the dynamical quadrupoles, which are left out. So the listed modes have no lifetimes or shares of the heat, and only the speed is given for the carriers.", "The conductivity would be 15% higher without four-phonon scattering, and 1% lower in the relaxation-time approximation.", "Our own correction for the longest sound waves, which phono3py's mesh samples poorly, gives 5% of the conductivity.", "The grains' walls are taken to scatter every phonon. The conductivity in grains includes 0.68 W/(m K) of tunnelling, which was calculated again with the walls' scattering added to the modes' widths. The values by axis within one grain include tunnelling.", "Tunnelling isn't calculated again for the mean values without four-phonon scattering and with one isotope of each element, but is held at 0.68 W/(m K).", "By the fitted force constants, the lowest optical mode at Γ is 35 cm⁻¹, moving the atoms mostly perpendicular to c, with 98% of its kinetic energy on O (33% on O4 and 29% on O2); and the lowest mode of the waves that double the cell, at q = (1/2, 0, 1/2), is 24 cm⁻¹, with 72% of its kinetic energy on O (20% on O1 and 19% on O3), 15% on P and 10% on Ta. Under 40 cm⁻¹ the fit can be off by tens of cm⁻¹, and can hide a weak instability. A mode can be low because its atoms are heavy, so these shares needn't show which atom is held most loosely.", "A separate calculation of its harmonic spectrum, by frozen waves, found no imaginary mode at its own wavevectors."]}, "run_times": {"this_property": ["Drawing of randomly displaced supercells: 3 s on 4 vCPUs (AMD EPYC).", "r²SCAN single point, 52 runs: from 6 s (102 atoms, 2 k-points) to 44 s (136 atoms, 2×2×2 k-mesh) on 16 vCPUs (AMD EPYC), summing to 17 min.", "r²SCAN DFPT permittivity and Born charges with their ground state (34 atoms, 25 k-points, further k-points of its own for the field's response): 25 s on 16 vCPUs (AMD EPYC).", "phono3py and our own script, phonon Boltzmann transport with three-phonon scattering and randomly sampled four-phonon processes, after a fit of force constants to given forces (34 atoms, 225 three-phonon q-points): 15 min on 16 vCPUs (AMD EPYC).", "Together these used 8.8 vCPU-hours."]}}